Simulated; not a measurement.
{"formula": "La6ZnN2", "space_group": "I4/mmm", "property": "plasma frequency and Fermi velocity", "method": {"name": "r²SCAN+rVV10", "program": "The DFT code and BoltzTraP2 26.3.1", "known_error": "In our tests on 28 metals, its plasma frequencies missed the measured ones by 13% in the median and were mostly too high, most of all in the magnets Fe and FeSn, at 1.7 and 2.6 times the measured."}, "notes": ["BoltzTraP2 interpolated the bands from 556 irreducible k-points. The sums over the Fermi surface are at 300 K, without spin–orbit coupling. The plasma frequency is Drude's, unscreened. All electrons are taken to have one mean free path λ, which isn't calculated. Correlations that make electrons heavier are left out.", "These are the figures of the magnetic order that is given, and can change much with that order."], "caution": "The crystal's structure or ground state is in some doubt; see the notes after the results.", "values": {"plasma_frequency_eV": 3.49, "rms_fermi_velocity_1e5_m_per_s": 3.69, "resistivity_times_mean_free_path_1e-16_ohm_m2": 16.2, "lowest_plasma_frequency_eV": 3.0, "highest_plasma_frequency_eV": 3.7, "resistivity_times_mean_free_path_along_best_axis_1e-16_ohm_m2": 14.2, "resistivity_times_mean_free_path_along_worst_axis_1e-16_ohm_m2": 22.4, "spin_polarisation_of_current_percent": 2}, "structure": {"cell": {"a": 5.353, "c": 16.43}, "sites": [["La", "4e", 0, 0, 0.2472], ["La", "8g", 0, 0.5, 0.1044], ["Zn", "2a", 0, 0, 0], ["N", "4d", 0, 0.5, 0.25]], "relaxed_in": "r²SCAN+rVV10", "starting_structure": "a calculated one from the Alexandria database"}, "ground_state": {"method": "r²SCAN+rVV10", "program": "dft", "energy_above_hull_meV_per_atom": 87, "magnetic_order": "ferromagnetic", "kind_of_order_is_decided_in_this_method": false}, "notes_on_the_results": {"notes": ["The plasma frequency is 3.70 eV in the ab plane and 3.00 along c, with a root mean square of 3.49.", "The resistivity times λ is 14.2 × 10⁻¹⁶ Ω m² in the ab plane and 22.4 along c, with a harmonic mean of 16.2.", "The mean plasma frequency is 2.49 eV for the majority spin and 2.44 eV for the minority spin, which add in squares. In these sums the two spins have 0.42 and 0.47 states per eV and atom, with root-mean-square velocities of 3.83 and 3.56 × 10⁵ m/s. With one relaxation time, the current's spin polarisation is 2%, in favour of the majority spin.", "The remaining notes are on the crystal's structure and ground state.", "The magnetic order is undecided, since a rougher run with opposed spins, which are slight within the atomic spheres, ended near or below parallel spins and wasn't followed up. DFT often gives a metal weak moments that the real one lacks, so this one's may not be real."]}, "run_times": {"this_property": ["r²SCAN+rVV10 single point with band energies, 7 runs (9 atoms, 392 k-points, spin-polarised): from 23 s (bands at 38 k-points) to 77 s (bands at 556 k-points) on 16 vCPUs (AMD EPYC), summing to 5.8 min.", "BoltzTraP2, band interpolation and Boltzmann transport, 4 runs (9 atoms): from 5 s (13 bands, 38 irreducible k-points) to 8 s (14 bands, 556 irreducible k-points) on 4 vCPUs (AMD EPYC), summing to 27 s.", "Together these used 94 vCPU-minutes."]}}